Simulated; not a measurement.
{"formula": "Mg2TeSe", "space_group": "R-3m", "property": "band gap under pressure", "method": {"name": "r²SCAN, from cells of slightly less and more volume with the shape and atoms relaxed, at 0 K", "program": "dft", "known_error": "In our tests of r²SCAN on nine mostly stiff crystals without moments, the gap's dE/d ln V was on average 1.0 eV from the measured one and its dE/dP 7 meV per GPa, though a soft crystal's error per GPa can be many times that."}, "notes": ["The slopes leave out spin–orbit coupling, which can change them.", "The remaining notes are on the crystal's structure and ground state.", "With spin–orbit coupling a gap in r²SCAN is usually too narrow, so it needn't be nearer the real one than the gap without."], "caution": "Some of these results are doubtful; see the notes after them.", "structure": {"cell": {"a": 4.042, "c": 19.822}, "sites": [["Mg", "6c", 0, 0, 0.2445], ["Te", "3a", 0, 0, 0], ["Se", "3b", 0, 0, 0.5]], "relaxed_in": "r²SCAN", "starting_structure": "a calculated one from the Alexandria database"}, "values": {"gap_slope_with_pressure_meV_per_GPa": 4.3, "gap_slope_with_log_volume_eV": -0.25, "least_direct_gap_slope_with_log_volume_eV": -1.81, "hydrostatic_bulk_modulus_GPa": 56.8}, "ground_state": {"method": "r²SCAN", "program": "dft", "energy_above_hull_meV_per_atom": 76, "band_gap_eV": 1.07, "band_gap_with_spin_orbit_eV": 0.79, "magnetic_order": "none"}, "notes_on_the_results": {"notes": ["With 2% less and more volume (steps of 0.02 in ln V), and the shape and atoms relaxed, the pressure changes by +1.18 and −1.09 GPa, which is a bulk modulus of 56.8 GPa. Each 1% of volume changes a by 0.34% and c by 0.33%.", "The r²SCAN gap changes by +5 meV when squeezed and by −5 meV when stretched, so dE/d ln V is −0.25 eV and dE/dP is 4.3 meV per GPa.", "The least direct gap changes by +36 meV when squeezed and by −36 meV when stretched, so its dE/d ln V is −1.81 eV and its dE/dP is 31.8 meV per GPa.", "A slope of under 1 eV in the volume is within the method's error, so even its sign is unsure.", "The remaining notes are on the crystal's structure and ground state.", "Another structure of this formula, one from Alexandria in space group I-42d, lies 62 meV per atom below the crystal.", "Without spin–orbit coupling, a narrow gap in r²SCAN of a compound of Sb, Te, Hg or Tl can be too wide as well as too narrow."]}, "run_times": {"this_property": ["r²SCAN relaxation in a fixed cell, 5 runs (4 atoms, 500 k-points): from 8 s (1 step) to 10 s (2 steps) on 4 vCPUs (Intel Xeon), summing to 45 s.", "r²SCAN single point with band energies, 3 runs (4 atoms, 108 k-points, bands at 39 k-points): 4 to 5 s each on 4 vCPUs (Intel Xeon), summing to 14 s.", "Together these used 3.9 vCPU-minutes."]}}